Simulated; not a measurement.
{"formula": "CsHg5Cl11", "space_group": "C2/m", "property": "one free layer's structure and bands, and the energy to peel it off the crystal", "method": {"name": "r²SCAN+rVV10, with HSE06 for the gap that is marked so", "program": "dft", "known_error": "In our tests its exfoliation energies lay within the wide scatter of measurements for three crystals and 35% under the one measurement for a fourth, the gaps of 11 monolayers were on average a fifth narrower than tunnelling spectra give on a substrate (which itself narrows them), and the ionisation energies of three dichalcogenides were within 0.15 eV of the usual values on a substrate, so that with the narrow gaps their affinities came out 0.4 to 0.6 eV too large, while wide-gap BN's ionisation energy was 1.5 eV too small. Those tests were all without HSE06."}, "notes": ["Here k is in the reciprocal vectors of the layer's cell.", "The layer's other figures leave out spin–orbit coupling.", "The layer was relaxed with about 14 Å of vacuum between its images, keeping its symmetry, and wasn't tested for distortions or unstable vibrations. Its cell is converged to about 0.3% by its stress, with any steps made between relaxations in fixed cells.", "The space group and the ground state are the bulk crystal's, as are the sizes of the errors in the later notes, though their warnings about the method hold for the layer too.", "The remaining notes are on the crystal's structure and ground state.", "The gap of a halide in r²SCAN+rVV10 is typically 25 to 35% too narrow, by our tests."], "caution": "Some of these results are doubtful; see the notes after them.", "structure": {"free_layer": {"layer_group_in_its_standard_setting": "p112/m", "cell": {"a": 6.777, "b": 9.765, "gamma": 98.26}, "columns": ["element", "x", "y", "height_Å"], "atoms": [["Cs", 0.0, 0.0, 0.0], ["Hg", 0.4751, 0.8116, -2.346], ["Hg", 0.5249, 0.1884, -2.346], ["Hg", 0.5, 0.5, 0.0], ["Hg", 0.4751, 0.8116, 2.346], ["Hg", 0.5249, 0.1884, 2.346], ["Cl", 0.2183, 0.9202, -3.158], ["Cl", 0.7817, 0.0798, -3.158], ["Cl", 0.2622, 0.3099, -1.923], ["Cl", 0.7378, 0.6901, -1.923], ["Cl", 0.2465, 0.6441, 0.0], ["Cl", 0.5, 0.0, 0.0], ["Cl", 0.7536, 0.3559, 0.0], ["Cl", 0.2622, 0.3099, 1.923], ["Cl", 0.7378, 0.6901, 1.923], ["Cl", 0.2183, 0.9202, 3.158], ["Cl", 0.7817, 0.0798, 3.158]], "relaxed_in": "r²SCAN+rVV10"}, "bulk_crystal": {"cell": {"a": 11.666, "b": 13.979, "c": 6.624, "beta": 119.34}, "sites": [["Cs", "2a", 0, 0, 0], ["Hg", "2b", 0, 0.5, 0], ["Hg", "8j", 0.186, 0.1706, 0.6863], ["Cl", "2c", 0, 0, 0.5], ["Cl", "4i", 0.3476, 0, 0.6072], ["Cl", "8j", 0.0768, 0.2247, 0.3022], ["Cl", "8j", 0.204, 0.3757, 0.9256]], "relaxed_in": "r²SCAN+rVV10", "starting_structure": "a measured one from the Crystallography Open Database"}}, "values": {"exfoliation_energy_meV_per_Å2": 22.8, "exfoliation_energy_meV_per_atom": 90, "layer_band_gap_eV": 3.58, "layer_gap_is_direct": false, "layer_least_direct_gap_eV": 3.72, "layer_valence_top_at": "k = (0.5, 0)", "layer_conduction_bottom_at": "Γ", "layer_band_gap_hse06_eV": 4.49, "layer_band_gap_with_spin_orbit_eV": 3.56, "layer_ionisation_energy_eV": 7.55, "layer_electron_affinity_eV": 3.97, "layer_magnetic_order": "none", "layer_thickness_between_outermost_nuclei_Å": 6.32, "layer_strain_when_freed_percent": {"least": -5.6, "greatest": 3.0}, "layer_spacing_in_the_crystal_Å": 6.99, "shortest_contact_between_layers_Å": 3.1}, "ground_state": {"method": "r²SCAN+rVV10", "program": "dft", "energy_above_hull_meV_per_atom": 0, "magnetic_order": "none"}, "notes_on_the_results": {"notes": ["Where the edges lie is less sure than the gap, since other valleys may come close.", "In HSE06, by the DFT code, at the same positions and without spin–orbit coupling, the layer's gap is 4.49 eV, indirect by 0.14 eV. The crystal's gap in HSE06 is 3.93 eV.", "In the DFT code's r²SCAN+rVV10, the layer's gap is 3.56 eV with spin–orbit coupling and 3.58 eV without.", "The shortest contact between the crystal's layers is Hg–Cl, which may be partly a chemical bond, unlike those in the van der Waals crystals of our tests."]}, "run_times": {"this_property": ["r²SCAN+rVV10 single point, 7 runs (17 atoms, 48 k-points): 10 to 15 s each on 16 vCPUs (AMD EPYC), summing to 86 s.", "r²SCAN+rVV10 single point, 3 runs (17 atoms, cell with vacuum): from 23 s (6 k-points) to 43 s (12 k-points) on 4 vCPUs (AMD EPYC), summing to 96 s.", "r²SCAN+rVV10 relaxation in a fixed cell, 7 runs (17 atoms, 12 k-points, cell with vacuum): from 15 s (4 steps) to 30 s (6 steps) on 16 vCPUs (AMD EPYC), summing to 2.8 min.", "r²SCAN+rVV10 single point with band energies, 4 runs (17 atoms, cell with vacuum): from 20 s (8 k-points, bands at 30 k-points) to 29 s (12 k-points, bands at 32 k-points) on 16 vCPUs (AMD EPYC), summing to 97 s.", "HSE06 single point with band energies (17 atoms, 6 k-points, bands at 3 k-points, cell with vacuum): 44 s on 32 vCPUs (AMD EPYC).", "HSE06 single point with band energies (17 atoms, 12 k-points, bands at 2 k-points): 33 s on 16 vCPUs (AMD EPYC).", "r²SCAN+rVV10+SOC single point with band energies (17 atoms, 6 k-points, bands at 12 k-points, cell with vacuum): 48 s on 16 vCPUs (AMD EPYC).", "Together these used 2.4 vCPU-hours."]}}